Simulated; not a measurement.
{"formula": "HgGaAlTe4", "space_group": "I-4", "property": "band gap", "method": {"name": "HSE06, without phonons or spin–orbit coupling, but for the values that name the coupling", "program": "dft", "known_error": "In our tests on 150 semiconductors to which it gave 1 to 4 eV, HSE06 missed the measured gap by 0.3 eV on average, and was up to about 1 eV too narrow in ionic ones."}, "notes": ["The change that spin–orbit coupling makes to the gap is from HSE06 made self-consistent with it.", "In our tests on 16 gaps under 4 eV, HSE06 with the coupling was 0.2 eV narrower than measured on average, and it can be 1 eV narrower in an ionic crystal."], "values": {"band_gap_eV": 1.91, "gap_type": "direct", "valence_top_at": "Γ", "conduction_bottom_at": "Γ", "least_direct_gap_eV": 1.91, "band_gap_with_spin_orbit_eV": 1.6, "least_direct_gap_with_spin_orbit_eV": 1.6}, "structure": {"cell": {"a": 6.158, "c": 11.827}, "sites": [["Hg", "2a", 0, 0, 0], ["Ga", "2c", 0, 0.5, 0.25], ["Al", "2b", 0, 0, 0.5], ["Te", "8g", 0.2237, 0.2477, 0.6384]], "relaxed_in": "r²SCAN+rVV10", "starting_structure": "a calculated one from the Open Quantum Materials Database"}, "ground_state": {"method": "r²SCAN+rVV10", "program": "dft", "energy_above_hull_meV_per_atom": 2, "band_gap_eV": 1.52, "band_gap_with_spin_orbit_eV": 1.26, "magnetic_order": "none"}, "run_times": {"this_property": ["HSE06 single point with band energies (7 atoms, 4×4×4 k-mesh, bands at 2 k-points): 13 s on 16 vCPUs (AMD EPYC).", "HSE06 single point (7 atoms, 16 k-points): 10 s on 16 vCPUs (Intel Xeon).", "HSE06+SOC single point (7 atoms, 16 k-points): 23 s on 16 vCPUs (AMD EPYC).", "Together these used 12 vCPU-minutes."]}}